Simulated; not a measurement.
{"formula": "RbSbO2", "space_group": "C2/c", "property": "spin–orbit splittings at the band edges", "method": {"name": "r²SCAN with spin–orbit coupling", "program": "dft", "known_error": "In our tests on 11 semiconductors with no atom heavier than tellurium, r²SCAN's split-off energies were typically 5% under the measured ones (in Carrier and Wei, arXiv:cond-mat/0403409), while its gaps are usually too narrow, and its spin splittings have had only one test against measurement (Sakano et al., arXiv:1205.3005)."}, "notes": ["The bands, and so the gap, were made self-consistent with spin–orbit coupling, with no atom moved.", "The crystal has an inversion, which with time reversal keeps every level twofold, so no band's spins are split.", "Coordinates of k are in the reciprocal axes of the conventional cell.", "The remaining notes are on the crystal's structure and ground state.", "The gap in r²SCAN is typically 20 to 30% too narrow, by our tests."], "caution": "The crystal's structure or ground state is in some doubt; see the notes after the results.", "structure": {"cell": {"a": 8, "b": 9.021, "c": 5.596, "beta": 123.32}, "sites": [["Rb", "4e", 0, 0.1415, 0.25], ["Sb", "4e", 0, 0.5892, 0.25], ["O", "8f", 0.1756, 0.4528, 0.21]], "relaxed_in": "r²SCAN", "starting_structure": "a calculated one from the Materials Project"}, "values": {"r²SCAN_gap_without_the_coupling_eV": 2.56, "r²SCAN_gap_with_the_coupling_eV": 2.55, "valence_top_at": "near k = (0, 0.67, 0)", "conduction_bottom_at": "zone-boundary point k = (0, 1, 0)", "valence_spin_splitting_meV": 0, "valence_spin_splitting_coefficient_α_eV_Å": 0, "conduction_spin_splitting_meV": 0, "conduction_spin_splitting_coefficient_α_eV_Å": 0}, "ground_state": {"method": "r²SCAN", "program": "dft", "energy_above_hull_meV_per_atom": 0, "magnetic_order": "none"}, "notes_on_the_results": {"notes": ["Without the coupling, neither edge is a threefold level that lies clear of the other bands, so no split-off energy is given.", "The remaining notes are on the crystal's structure and ground state.", "Learned potentials relaxed some other structures of this formula and put them higher, and DFT didn't calculate them, so one may still be lower."]}, "run_times": {"this_property": ["r²SCAN+SOC single point with band energies (8 atoms, 60 k-points, with a search for the band edges over many further k-points): 11 s on 16 vCPUs (AMD EPYC)."]}}